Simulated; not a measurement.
{"formula": "Fr2RbTaTe4", "space_group": "I-42m", "property": "electric field gradients and quadrupole couplings", "method": {"name": "r²SCAN+rVV10", "program": "dft", "known_error": "In our tests on 74 crystals, 83 quadrupole couplings of various elements lay typically 10% from the measured ones, and within 25% four times in five, though small ones can be far off."}, "notes": ["The gradients are for atoms at rest. Vzz is the tensor's principal value of largest size. A coupling is the size of eQVzz/h, for the isotope's tabulated quadrupole moment Q (Stone, IAEA, INDC(NDS)-0833, 2021).", "Spin–orbit coupling is left out, which can move the gradients at and beside Ta and Te. In our tests it moved some heavy elements' by next to nothing, and Bi's in Bi₂Se₃ by over half.", "We haven't compared a gradient at Fr with measurement, so the known error doesn't cover it.", "The remaining notes are on the crystal's structure and ground state.", "Nearly all the compounds of Fr from which the hull is built are copies of like elements' compounds, so a missing competing phase is likelier than usual.", "The gap in r²SCAN+rVV10 is typically 20 to 30% too narrow, by our tests.", "With spin–orbit coupling a gap in r²SCAN+rVV10 is usually too narrow, so it needn't be nearer the real one than the gap without."], "values": {"sites": {"Fr": {"Vzz_1e21_V_per_m2": -24.5, "asymmetry": 0.33}, "Rb": {"Vzz_1e21_V_per_m2": -5.86, "asymmetry": 0.0, "Vzz_axis": "along c", "isotope": "87Rb", "quadrupole_coupling_size_MHz": 18.9, "highest_NQR_line_MHz": 9.46}, "Ta": {"Vzz_1e21_V_per_m2": -0.098, "asymmetry": 0.0, "isotope": "181Ta", "quadrupole_coupling_size_MHz": 7.48, "highest_NQR_line_MHz": 1.6}, "Te": {"Vzz_1e21_V_per_m2": 3.23, "asymmetry": 0.36}}}, "structure": {"cell": {"a": 9.261, "c": 8.704}, "sites": [["Fr", "4c", 0, 0.5, 0], ["Rb", "2a", 0, 0, 0], ["Ta", "2b", 0, 0, 0.5], ["Te", "8i", 0.1634, 0.1634, 0.3257]], "relaxed_in": "r²SCAN+rVV10", "starting_structure": "a guess, made by putting other elements into another crystal's structure, with its cell estimated from like compounds, by learned potentials and a fit to DFT's volumes"}, "ground_state": {"method": "r²SCAN+rVV10", "program": "dft", "energy_above_hull_meV_per_atom": 13, "magnetic_order": "none"}, "run_times": {"this_property": ["r²SCAN+rVV10 single point with electric field gradients (8 atoms, 5×5×5 k-mesh): 41 s on 4 vCPUs (Intel Xeon)."]}}